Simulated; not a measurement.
{"formula": "Ta3W2Mo3", "space_group": "Pmmm", "property": "relaxed structure and formation energy", "method": {"name": "r²SCAN", "program": "dft", "known_error": "On alloys and other crystals with few anions or none in our tests, it missed measured formation enthalpies by 0.05 eV per atom and volumes by 1.5% on average. Its competing phases and elements may have used any of our builds. Put on one zero, their energies agreed within 0.13 meV per atom in nine of ten, but about one magnetic run in fifty ended in another state."}, "notes": ["A learned potential took the relaxation's first steps, and DFT finished it. No distortion of lower symmetry was looked for, except any that an order of spins or orbitals brings, so the crystal may be unstable against one.", "The values with spin–orbit coupling rest on a further run, with no atom moved. All the others leave it out.", "The hull is built from a list of measured and predicted phases of these elements, in the same method. Most of those were relaxed by a learned potential and then loosely by DFT, which in a few left the potential's cell as it was.", "In our tests the cohesive energies of 22 transition metals missed by 0.4 eV per atom on average, and a compound carries its elements' errors in proportion.", "The states at the Fermi level are averaged over about 0.1 eV.", "A label such as Ta1 counts that element's sites, in the structure's order.", "The formation energy is relative to bcc Ta, bcc W and bcc Mo."], "values": {"formation_energy_eV_per_atom": -0.137, "energy_above_hull_meV_per_atom": 44, "cohesive_energy_eV_per_atom": 7.22, "band_gap_eV": 0.0, "states_at_fermi_level_per_eV_per_atom": 0.46, "unenhanced_sommerfeld_coefficient_mJ_per_K2_per_mol_of_atoms": 1.09, "density_g_per_cm3": 15.12, "volume_Å3_per_atom": 16.45, "magnetic_order": "none", "formation_energy_with_spin_orbit_eV_per_atom": -0.138, "band_gap_with_spin_orbit_eV": 0.0, "states_at_fermi_level_with_spin_orbit_per_eV_per_atom": 0.45, "dimensions_of_bonding": 3, "is_polar": false, "nearest_neighbours_Å": {"Ta–Mo": 2.76, "W–Mo": 2.76, "Ta–W": 2.77}, "neighbours": {"Ta1": "4 Mo at 2.78 Å, 4 W at 2.79 Å and 6 Ta at 3.20 Å", "Ta2": "8 Mo (4 at 2.76 and 4 at 3.20 Å), 4 W at 2.77 Å and 2 Ta at 3.20 Å", "Ta3": "4 W at 2.78 Å, 6 Mo (4 at 2.79 and 2 at 3.20 Å) and 4 Ta at 3.20 Å", "W": "6 Mo (2 at 2.76 and 4 at 3.20 Å), 6 Ta (2 at 2.77, 2 at 2.78 and 2 at 2.79 Å) and 2 W at 3.16 and 3.25 Å", "Mo1": "4 W at 2.76 Å, 4 Mo at 2.77 Å and 6 Ta at 3.20 Å", "Mo2": "6 Ta (2 at 2.76, 2 at 2.78 and 2 at 2.79 Å), 4 Mo (2 at 2.77, 1 at 3.17 and 1 at 3.24 Å) and 4 W at 3.20 Å"}, "lowest_mixture_of_other_formulas": [{"formula": "Ta2Mo3", "space_group": "I4/mmm", "share_of_atoms": 0.625, "formation_energy_eV_per_atom": -0.199, "structure_is_from": "Alexandria"}, {"formula": "TaW2", "space_group": "I4/mmm", "share_of_atoms": 0.375, "formation_energy_eV_per_atom": -0.119, "structure_is_from": "OQMD"}], "energy_above_that_mixture_meV_per_atom": 32}, "structure": {"cell": {"a": 4.521, "b": 4.541, "c": 6.409}, "sites": [["Ta", "1a", 0, 0, 0], ["Ta", "1c", 0, 0, 0.5], ["Ta", "1f", 0.5, 0.5, 0], ["W", "2r", 0, 0.5, 0.2534], ["Mo", "1h", 0.5, 0.5, 0.5], ["Mo", "2s", 0.5, 0, 0.2526]], "relaxed_in": "r²SCAN", "before_relaxation": {"source": "a calculated one from the Alexandria database", "space_group": "Pmmm", "cell": {"a": 4.541, "b": 4.564, "c": 6.435}, "sites": [["Ta", "1a", 0, 0, 0], ["Ta", "1c", 0, 0, 0.5], ["Ta", "1f", 0.5, 0.5, 0], ["W", "2r", 0, 0.5, 0.2532], ["Mo", "1h", 0.5, 0.5, 0.5], ["Mo", "2s", 0.5, 0, 0.2524]]}}, "notes_on_the_results": {"notes": ["The crystal lies 44 meV per atom above another structure of this formula, one built by analogy with a form of V₃W₂Mo₃, in space group Immm. That structure has a formation energy of −0.181 eV per atom and 16.4 Å³ per atom, and is listed with 8 atoms in its primitive cell. On its own mesh of k-points, that structure's gap is zero in r²SCAN.", "The relaxed crystal is itself among the listed phases, one from Alexandria.", "No lower state came from starting with parallel or opposed spins."]}, "run_times": {"relaxation_and_ground_state": ["The learned potential PET-MAD, first guess at the structure, which DFT may not use (8 atoms): 14 s on 4 vCPUs (Intel Xeon).", "r²SCAN single point, 9 runs (8 atoms): from 9 s (256 k-points, light settings) to 23 s (240 k-points, spin-polarised, light settings) on 4 vCPUs, summing to 2.0 min.", "r²SCAN single point, 4 runs (16 atoms, spin-polarised, light settings): from 7 s to 24 s (both of those: 120 k-points) on 16 vCPUs, summing to 53 s.", "r²SCAN relaxation, 2 runs (8 atoms): 8 s (280 k-points, 6 steps) and 11 s (640 k-points, 5 steps) on 16 vCPUs (AMD EPYC).", "r²SCAN single point with band energies (8 atoms, 350 k-points, bands at 300 k-points): 7 s on 16 vCPUs (AMD EPYC).", "r²SCAN single point with density of states (8 atoms, 245 k-points, 1,960-point k-mesh for the density of states): 5 s on 16 vCPUs (AMD EPYC).", "r²SCAN+SOC single point with density of states (8 atoms, 245 k-points, 1,960-point k-mesh for the density of states): 34 s on 16 vCPUs (Intel Xeon).", "Together these used 40 vCPU-minutes."]}}